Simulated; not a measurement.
{"defect": "N in place of O", "place": "1.7 Å from the electrode's outer plane at interface 1", "stack": "monoclinic HfO₂(001) between Ti₃AlC(001) electrodes", "series": ["N in place of O, in a stack of monoclinic HfO₂(001) between Ti₃AlC(001) electrodes, by its depth", "Impurities in place of O at interface 1, in a stack of monoclinic HfO₂(001) between Ti₃AlC(001) electrodes, by the element", "N in place of O at the interface, for monoclinic HfO₂ between electrodes, by the electrode"], "model": "The clean cell has 276 atoms and an area of 132 Å², with sides of 11.5 and 11.6 Å. It repeats the electrode and the oxide with no vacuum, so it's a shorted capacitor with two interfaces, whose outer planes of metal are 18.8 Å apart. The electrode is 5 atomic planes of cubic antiperovskite Ti₃AlC(001), ending in its planes of Ti and Al, as a stand-in for TiAlC. It's strained by −1.7% and −3.0% in the plane, to fit the oxide, which has r²SCAN's lattice. The oxide has its exact formula, with no further oxygen for the electrode. From interface 1 to 2, its planes of 10 cations have 10, 20, 20, 20, 20, 20 and 10 O atoms before, between and after them. The learned potential PET-MAD annealed its faces from 2200 K, with springs that kept the electrode whole and the layers from mixing. r²SCAN took the lowest of 2 such stacks, tried 14 local disturbances on it (none of the last round lowered it by over 0.06 eV), and relaxed its atoms and period. It is one model, and a real interface has many structures.", "method": "Plane-wave PAW DFT, with waves that fade out about a cutoff of 510 eV and end at 561, a shifted 2×2×1 k-mesh and 0.2 eV of Gaussian smearing, extrapolated to none. The meta-GGA r²SCAN relaxed all the atoms. The screened hybrid HSE06, the meta-GGA LAK and the GGA PBEsol are single points on its structures. Each functional's last run had a search for lower electronic states, and a free spin unless a note says otherwise. A hybrid gives the oxide the widest gap of these, and is the least suited to the metal. The learned potential PET-MAD relaxed 15 starts at this site. r²SCAN relaxed 3 of the resulting forms. Before r²SCAN's lowest form was chosen, another learned potential relaxed 64 distortions of the best so far, and r²SCAN relaxed 1 of the new forms that it gave. The lattice is the clean stack's. Every formation energy includes r²SCAN's step to a 4×4×1 mesh, which is −0.01 eV. The oxide's band edges are its bulk's in the same functional, lined up by the potential at its inner atoms. The cell is neutral, so any charge on the defect comes from the electrodes, whose Fermi level sets it. Every value is for this cell's 7.5 × 10¹³ defects per cm², with no correction to a lone defect. Inside the oxide that density favours smaller charges, lowers a positive defect's levels and raises a negative one's. No value has vibrations or temperature.", "known_errors": "Against 10 measured barriers for electrons, in stacks with stoichiometric interfaces, HSE06 was 1.34 eV off on average (42% of their size), mostly too low. That failed our check, as it did no better between like cases than predicting no change. Against 8 measured barriers for electrons, in stacks with oxidised interfaces, HSE06 was 0.80 eV off on average (25% of their size), mostly too low. That failed our check, as it did no better between like cases than predicting no change. A defect's shift of the barrier had the measured sign in 9 of 9 cases in HSE06, as a median over sites, though 7 of those medians were under 0.1 eV. No formation energy or size of a shift was checked. Where this model's barriers differ from a real gate's, a defect inside the oxide can take another charge there, and its energy differs by about its charge times that. In r²SCAN, doubling the cell's area (at one k-point) lowered the formation energies of charged defects inside the oxide by 0.07 to 0.21 eV in HfO₂ (four cases, averaging 3.5% of their mean size) and by 0.4 to 0.5 eV in SiO₂ (three, 23%). It moved two in amorphous Al₂O₃ by −0.1 and +0.7 eV, the second of which had rebuilt the small cell's glass, and two at an interface by up to 0.06 eV. A harder search, from other random starts, agreed within 0.02 eV in 22 of 23 sampled cases, and lowered one O vacancy in a glass by 1.4 eV (23%). Both used only PET-MAD. Further starts from another learned potential lowered 5 of 50 cases by over 0.1 eV, by a median of 0.4 eV (19%) and up to 4.8, and the method says whether this case had those. No search annealed, so a lower form can still be missed, above all in a glass.", "notes": ["In PBEsol the oxide's inner atoms hold a little charge at the Fermi level, in the tails of the electrode's states or in states of their own.", "With a free spin HSE06 makes a false magnet of this electrode (0.12 μB on its average atom), so its values here have no spin."], "conventions": "A formation energy exchanges atoms with N₂ molecules and O₂ molecules. Edges and peaks count from the Fermi level, and the near atoms' places from the defect, with z rising through the oxide from interface 1 to 2. The barrier runs from the Fermi level to the oxide's conduction edge. The bands' shift fades towards a far electrode because the two are shorted. The barrier's shift follows that of the bands back to the nearer interface, and a positive one raises the electrode's effective work function. A peak is one in the density of Kohn–Sham states on the oxide's atoms near the defect, between −5 and +2.8 eV, and isn't a charge transition level. An orbital of both spins that lay wholly on those atoms would count as two states.", "the_site_in_the_clean_stack_in_r²SCAN": [{"atom": "O105", "bonds_angstrom": ["Ti 1.96", "Hf 2.00", "Hf 2.09"], "bader_charge": -1.39}], "electron_barrier_of_the_clean_interface_eV": {"HSE06": 0.85, "LAK": 0.69, "r²SCAN": 0.57, "PBEsol": 0.41}, "agreement_of_the_functionals": {"formation_energy": "the same sign in all, with a spread of 0.04 eV, or 2% of its mean size", "shift_of_the_barrier": "the same sign in all, with a spread of 0.03 eV, or 25% of its mean size"}, "relaxed_structure": {"r²SCAN": {"bonds_angstrom": {"N277": {"Al87": 1.93, "Hf111": 2.05, "Hf115": 2.06, "Ti95": 2.23}}, "new_bonds_between_host_atoms_angstrom": {"Hf111–O135": 2.55}, "largest_move_of_a_host_atom_angstrom": {"within 5 Å": 0.35, "beyond": 0.21}, "near_atoms_angstrom": {"N277": [0.0, 0.0, 0.0], "Al87": [-1.04, -0.21, -1.61], "Hf111": [-0.5, 1.59, 1.19], "Hf115": [0.63, -1.53, 1.23], "Ti95": [1.73, -0.04, -1.41], "O135": [0.2, -0.18, 2.88], "O121": [-1.37, -1.88, 1.73], "O100": [0.59, -3.22, 0.0], "O126": [-2.14, 1.02, 2.31], "O120": [1.01, 2.65, 1.82], "O101": [-1.32, 3.15, 0.26], "Ti81": [-1.03, 2.86, -1.64], "Al93": [1.72, 2.59, -1.88], "O124": [2.48, -1.37, 2.29], "O97": [-3.59, -0.73, 0.2], "Al96": [1.66, -2.97, -1.57], "Ti67": [0.24, 1.16, -3.71]}}}, "other_minima_without_the_electronic_search": {"r²SCAN": [{"eV_higher": 0.1, "bonded_to": "three Hf and one Ti", "spin_in_the_oxide_muB": 0.1}, {"eV_higher": 1.32, "bonded_to": "two Hf, one Al and one Ti", "spin_in_the_oxide_muB": 0.1}]}, "electrons": {"HSE06": {"oxide_edges_nearest_the_defect_in_the_clean_stack_eV": {"valence": -4.83, "conduction": 0.85}, "those_edges_as_the_layer_of_defects_shifts_them_eV": {"valence": -4.74, "conduction": 0.94}, "peaks_that_it_adds_in_that_gap": "none found", "bader_electrons_gained_by_the_electrode": -0.82, "bader_charges": {"N277": -2.04, "Al87": -0.08, "Hf111": 2.59, "Hf115": 2.44, "Ti95": 1.04}, "their_changes_from_the_clean_stack": {"Al87": 0.88, "Hf111": 0.41, "Hf115": -0.25, "Ti95": -0.24}, "shift_of_the_oxide's_bands_eV_by_distance_from_that_interface": {"4 Å": 0.09, "7 Å": 0.09, "10 Å": 0.06, "12 Å": 0.04, "15 Å": 0.02}}, "LAK": {"oxide_edges_nearest_the_defect_in_the_clean_stack_eV": {"valence": -4.11, "conduction": 0.69}, "those_edges_as_the_layer_of_defects_shifts_them_eV": {"valence": -4.03, "conduction": 0.78}, "peaks_that_it_adds_in_that_gap": "none found", "bader_electrons_gained_by_the_electrode": -0.86, "bader_charges": {"N277": -2.03, "Al87": -0.32, "Hf111": 2.6, "Hf115": 2.46, "Ti95": 1.15}, "their_changes_from_the_clean_stack": {"Al87": 0.92, "Hf111": 0.4, "Hf115": -0.24, "Ti95": -0.25}, "spin_on_the_near_atoms_muB": 0.1, "shift_of_the_oxide's_bands_eV_by_distance_from_that_interface": {"4 Å": 0.09, "7 Å": 0.09, "10 Å": 0.06, "12 Å": 0.04, "15 Å": 0.02}}, "r²SCAN": {"oxide_edges_nearest_the_defect_in_the_clean_stack_eV": {"valence": -4.02, "conduction": 0.57}, "those_edges_as_the_layer_of_defects_shifts_them_eV": {"valence": -3.93, "conduction": 0.65}, "peaks_that_it_adds_in_that_gap": "none found", "bader_electrons_gained_by_the_electrode": -0.85, "bader_charges": {"N277": -2.01, "Al87": -0.14, "Hf111": 2.54, "Hf115": 2.39, "Ti95": 1.07}, "their_changes_from_the_clean_stack": {"Al87": 0.89, "Hf111": 0.4, "Hf115": -0.26, "Ti95": -0.19}, "spin_on_the_near_atoms_muB": 0.13, "shift_of_the_oxide's_bands_eV_by_distance_from_that_interface": {"4 Å": 0.08, "7 Å": 0.08, "10 Å": 0.06, "12 Å": 0.04, "15 Å": 0.02}}, "PBEsol": {"oxide_edges_nearest_the_defect_in_the_clean_stack_eV": {"valence": -3.56, "conduction": 0.41}, "those_edges_as_the_layer_of_defects_shifts_them_eV": {"valence": -3.49, "conduction": 0.48}, "peaks_that_it_adds_in_that_gap": "none found", "bader_electrons_gained_by_the_electrode": -0.82, "bader_charges": {"N277": -1.93, "Al87": 0.04, "Hf111": 2.42, "Hf115": 2.28, "Ti95": 0.96}, "their_changes_from_the_clean_stack": {"Al87": 0.84, "Hf111": 0.37, "Hf115": -0.25, "Ti95": -0.17}, "spin_on_the_near_atoms_muB": 0.0, "shift_of_the_oxide's_bands_eV_by_distance_from_that_interface": {"4 Å": 0.07, "7 Å": 0.06, "10 Å": 0.04, "12 Å": 0.03, "15 Å": 0.01}}}, "run_times": ["search of the defect's forms with the learned potential PET-MAD (276 atoms): 382 s on 16 vCPUs (AMD EPYC).", "relaxation with r²SCAN (276 atoms): 187 s on 16 vCPUs (AMD EPYC).", "single point with r²SCAN, 3 runs (276 atoms): 1,720 to 5,412 s each on 32 vCPUs (AMD EPYC, Intel Xeon).", "relaxation with r²SCAN, 6 runs (276 atoms): 1,048 to 5,718 s each on 32 vCPUs (AMD EPYC, Intel Xeon).", "relaxations with a learned potential, and not DFT (276 atoms): 12 s on one shared H100.", "single point with r²SCAN, 2 runs (276 atoms): 109 to 139 s each on one H200.", "single point with HSE06, 3 runs (276 atoms): 100 to 821 s each on one H200.", "single point with LAK, 2 runs (276 atoms): 1,757 to 2,455 s each on 32 vCPUs (AMD EPYC, Intel Xeon).", "single point with PBEsol, 2 runs (276 atoms): 1,761 to 2,692 s each on 32 vCPUs (AMD EPYC, Intel Xeon)."]}